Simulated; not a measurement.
{"formula": "Ti5Ni4In", "space_group": "P4/m", "property": "orbital make-up of the electronic states", "method": {"name": "r²SCAN, with Löwdin's projections of the states", "program": "our DFT code", "known_error": "In our tests on 61 crystals, our DFT code and VASP agreed within 0.05 eV on a centre and 1 point on a share nine times in ten, but another choice of orbitals often changes a share by 10 to 60% of itself, and typically moves a centre by 0.1 eV, or by 0.3 for an early metal's d and 0.7 for a metal's p."}, "notes": ["Our DFT code projects the states on free atoms' orbitals, made orthogonal by Löwdin's method, and our own script averages over energy, so counts and shares are approximate.", "A shell's centre is the mean energy of the middle 80% of its filled states, over all its element's atoms, and its marks are the means around their 10% and 90% points. Its count includes its share of the bonds, so a formally empty shell has one too.", "Energies are from the Fermi level, and states are counted down to −12 eV, or −17 for Ti 3d, In 5s and In 5p. A shell may have gaps between its marks, so its centre is a mean and needn't be a level. Weight in a distant band can pull a mark far out, and the centre too.", "Densities of states are of both spins, and are converged to about 5%, except beside narrow peaks and in dips. Those at the Fermi level are averaged over about 0.1 eV, so beside a steep edge they take in its tail.", "The rest of the states lies in shells that aren't named, such as most elements' outer s, or in no orbital, as between the atoms. Most metals' empty p shells aren't projected on, so their neighbours' counts and shares take in part of that weight.", "These states are calculated without spin–orbit coupling, which would split In 5p."], "structure": {"cell": {"a": 6.938, "c": 3.018}, "sites": [["Ti", "1a", 0, 0, 0], ["Ti", "4k", 0.1675, 0.337, 0.5], ["Ni", "4j", 0.1192, 0.6354, 0], ["In", "1c", 0.5, 0.5, 0]], "relaxed_in": "r²SCAN", "starting_structure": "a calculated one, made by putting other elements into a structure from the Materials Project or the Crystallography Open Database and relaxing it with the learned potential PET-OMat"}, "values": {"filled_shells": {"Ti 3d": {"electrons_per_atom": 2.9, "centre_eV": -1.91, "lower_mark_eV": -3.9, "upper_mark_eV": -0.2}, "Ni 3d": {"electrons_per_atom": 8.8, "centre_eV": -2.52, "lower_mark_eV": -3.5, "upper_mark_eV": -1.4}, "In 5s": {"electrons_per_atom": 1.2, "centre_eV": -6.48, "lower_mark_eV": -8.7, "upper_mark_eV": -2.4}, "In 5p": {"electrons_per_atom": 2.7, "centre_eV": -3.25, "lower_mark_eV": -6.5, "upper_mark_eV": -0.8}}, "states_at_the_fermi_level_per_eV_per_atom": 0.78, "mean_states_per_eV_per_atom_in_ranges_from_the_fermi_level": {"−1.5 to 0 eV": 0.85, "−0.3 to 0 eV": 0.97, "0 to 0.3 eV": 0.78, "0 to 1.5 eV": 1.07}, "shares_at_the_fermi_level_percent": {"Ti 3d": 63, "Ni 3d": 18, "In 5p": 4, "the rest": 15}, "states_at_the_fermi_level_per_eV_per_atom_of_its_element": {"Ti 3d": 0.98, "Ni 3d": 0.35, "In 5s": 0.022, "In 5p": 0.31}}, "ground_state": {"method": "r²SCAN", "program": "our DFT code", "energy_above_hull_meV_per_atom": 26, "magnetic_order": "none"}, "notes_on_the_results": {"notes": ["Within 1.5 eV of the Fermi level the density of states, per eV and atom and averaged over about 0.1 eV, is highest (1.43) at +0.70 eV. Within 1.5 eV of the Fermi level it is lowest (0.63) at −1.30 eV."]}, "run_times": {"this_property": ["Our DFT code, r²SCAN single point with density of states (10 atoms, 300 k-points, 2,200-point k-mesh for the density of states): 24 s on 16 vCPUs (AMD EPYC)."]}}